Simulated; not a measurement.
{"formula": "Fe3Te4", "space_group": "R-3", "property": "Bader charges", "method": {"name": "r²SCAN, with Bader's analysis of the density", "program": "our DFT code", "known_error": "In our tests on over 100 crystals, our DFT code's and VASP's mean charges of an element differed by 0.01 e in the median, and by about 0.3 e at most, in perchlorates, where our DFT code's match a calculation with all the electrons."}, "notes": ["Sites are numbered by element in the order of the structure's list, and are given only where an element's atoms differ by 0.05 e or more.", "A Bader charge is not an oxidation state: in a salt it's usually smaller, and in an alloy it also counts how the atoms share the space.", "Our own script averages the atoms' charges, and gives any maximum of the density on a bond between two like atoms of a non-metal or metalloid to those atoms.", "Electrons between the atoms, as in an electride, count as an atom's unless the density has a maximum there.", "The values leave out spin–orbit coupling.", "The remaining notes are on the crystal's structure and ground state.", "r²SCAN can give a metal moments that are too large, or that the real one lacks, and can choose the wrong order."], "structure": {"cell": {"a": 10.032, "c": 11.253}, "sites": [["Fe", "18f", 0.0079, 0.1465, 0.3955], ["Te", "6c", 0, 0, 0.2019], ["Te", "18f", 0.0155, 0.3687, 0.2494]], "relaxed_in": "r²SCAN", "starting_structure": "a calculated one from the Open Quantum Materials Database"}, "values": {"mean_charges_e": {"Fe": 0.42, "Te": -0.31}, "charges_of_unlike_sites_e": {"Te1": -0.22, "Te2": -0.34}, "mean_basin_volumes_Å3": {"Fe": 11.8, "Te": 32.0}}, "ground_state": {"method": "r²SCAN", "program": "our DFT code", "energy_above_hull_meV_per_atom": 74, "magnetic_order": "ferromagnetic"}, "run_times": {"this_property": ["Our DFT code, r²SCAN single point with Bader charges (14 atoms, 275 k-points, spin-polarised): 66 s on 16 vCPUs (AMD EPYC)."]}}